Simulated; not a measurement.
{"title": "Next cycle's ligand exchange, on α-cristobalite SiO₂(101) with 4.9 single silanols per nm²: first BCl₃ binds at O–H and loses Cl as HCl; then H₂O replaces the grafted group's Cl with OH, releasing HCl (twice); and in this step SiH₃(NiPr₂) binds at the grafted group's O–H and loses NiPr₂ as HNiPr₂", "sort": "next cycle's ligand exchange", "process": "Steps of this sort occur in a precursor's half-cycle of atomic layer deposition. These molecules and this surface are one of many combinations that were calculated for comparison, and need not be a working process.", "equation": "B–O–H* + SiH₃(NiPr₂) → B–O–SiH₃* + HNiPr₂", "notation": "A star marks what is bound to the surface. The atoms before a grafted atom count the surface's hydrogens that its ligands have taken, and it may be bonded to more. NiPr₂ is diisopropylamido.", "surface": "α-cristobalite SiO₂(101) with 4.9 single silanols per nm², carrying the product of O–H* + BCl₃ → O–BCl₂* + HCl, and then of O–BCl₂* + H₂O → O–BCl(OH)* + HCl, and then of O–BCl(OH)* + H₂O → O–B(OH)₂* + HCl. Its B atom is bonded to one O of the face's own", "molecules": ["BCl₃, boron trichloride", "H₂O, water", "SiH₃(NiPr₂), (diisopropylamino)silane (DIPAS)", "HNiPr₂, diisopropylamine"], "series": [{"series": "on α-cristobalite SiO₂(101) with 4.9 single silanols per nm², at a grafted M–OH: SiH₃(NiPr₂) binds at O–H and loses NiPr₂ as HNiPr₂", "what_changes": "the hydroxide or amide that is grafted beneath", "here": "B(OH)₂"}], "method": {"slab": "The slab was cut from the bulk crystal, with two sheets of tetrahedra. Its lowest layers are held at the bulk's places, and their cut bonds are capped with H. Its top was annealed with the learned potential PET-MAD-S 1.6, and r²SCAN+rVV10 then chose among several forms. The cell has r²SCAN+rVV10's own lattice constants. For this record DFT relaxed all but the 40 held atoms of the slab's 116 (BSi₃₂H₁₇O₆₆), in a periodic cell of 12.86 by 12.86 Å at 99° (1.63 nm²) that is 27.5 Å high. Any DFT that went into making the slab beforehand, as for its lattice constants, was done in our DFT code, another plane-wave PAW code.", "dft": "Plane-wave PAW DFT in VASP 6.6.1, with a cutoff of 500 eV, the Γ point alone, Gaussian smearing of 0.01 eV and a dipole correction. Each gas is one molecule in a box, at the same cutoff. The PAW datasets are VASP's B_GW, C_GW_new, H_GW, N_GW_new, O_GW_new and Si, whose projectors are applied in real space on slabs. Structures were converged on r²SCAN+rVV10's own forces, to 0.03 eV/Å unless a doubt says otherwise, by our optimiser, in which a learned potential only chooses the next point. Each energy is then a single point from a fresh start, with its total moment held at a whole number. Where a closed shell on a slab had orbitals that polarise easily, or a narrow gap, a start with opposed moments was tried too, and a triplet if that won, if the gap was narrow or, in r²SCAN+rVV10, if one atom had filled and empty levels close together. A molecule with a small gap was tried at other total moments. Other methods began from r²SCAN+rVV10's moments, and on a slab kept an open shell's total. The lowest state is given, and that search can miss a lower one. The values in HSE06-D3(BJ), rev-vdW-DF2 and RPBE are such single points on r²SCAN+rVV10's structures, and not those methods' own minima or saddles. RPBE has no dispersion term, so can put a state that dispersion binds, as it does a large adsorbed molecule, far too high. The values on a finer k-mesh are single points on the same structures. Short launches in RPBE start each run, seed its spins, and print the charges of r²SCAN+rVV10's orbitals, which they then hold still. Their energies and forces, of which VASP can warn, aren't used.", "search": "Paths were searched with the potential PET-MAD (PET-MAD-S 1.6, learned from r²SCAN without spin), with D3(BJ) added. From 5 choices of reacting atoms it relaxed 275 poses with the bonds half made, tried to climb from 33 of them to saddles, and drove the bonds from 20 other starts, and found 37 paths, repeats included. The choices were of these sorts: at an OH bonded to one B, with that group's own hydrogen; at an OH bonded to one B, whose proton is passed on by an OH bonded to one B; at an OH bonded to one B, whose proton is passed on by an OH bonded to one Si. A second learned potential made 187 further searches for saddles and relaxed 200 poses of the adsorbed gas. 9 of the lowest paths were then tried in DFT. The record gives one that runs downhill from the gas if there is one, and otherwise the lowest, preferring those without side reactions. Each saddle has a negative curvature in DFT, and was followed down on both sides. A lower path, or another reaction altogether, may exist. Any barrier between the gas and the path's start wasn't searched for in DFT.", "zero_point_terms": "They are harmonic, from the vibrations of 12 atoms at and around the reacting bonds, with all the others held. Each is for r²SCAN+rVV10's own states, and needn't suit a method whose value is between others. None is given for a value whose free molecule isn't wholly among those atoms. DFT's are from central differences of 0.03 Å, which soften the turning of an X–H, so that a free H₂'s or HF's reads up to about 200i cm⁻¹. "}, "known_errors": ["This sort of step missed our check against measurements. Against 4 measured apparent activation energies, of silanes with silica's OH and of water with Al–CH₃, with zero-point terms added, r²SCAN+rVV10 was off by 0.27 eV on average (31% of their mean size), and too low in 2. On the same structures the error was 0.26 eV (30%) in HSE06-D3(BJ), 0.28 eV (33%) in rev-vdW-DF2, 0.48 eV (56%) in RPBE. Of 5 differences over 0.3 eV between those cases, r²SCAN+rVV10 had the right sign in 3, and was off by 0.45 eV (55%) on average. One reference was measured in supercritical CO₂, and one is our slope through two measured rates. No barrier of a metal precursor, or on a nitride, was checked. As a rough test of energies, one molecule's ligand exchanges in r²SCAN+rVV10 released this share of a whole cycle's measured heat, which includes the film's condensation: 72% for Al₂O₃. These checks, and any counts of repeated searches, are from calculations in our DFT code, another code. On our DFT code's structures for 81 cases, VASP's barriers and energies differed from that code's by a mean 0.016 eV in r²SCAN+rVV10 (1.4% of their mean size), by 0.009 eV or less in HSE06-D3(BJ) and RPBE (under 1%), and by 0.031 eV in rev-vdW-DF2 (3%). In the 38 quickest of 64 cases that were repeated whole, r²SCAN+rVV10's values differed by a median 0.013 eV (1%). But three of those searches ended with another path or site, and had values up to fourfold, or 1.5 eV, apart.", "In 97 random steps of this kind, searched with one potential, a second search with twice the tries found a path more than 0.1 eV lower, or one with no barrier, in 16, where barriers averaged 0.9 eV. Three slower ones hadn't ended, and neither search can find a mechanism that wasn't among its routes.", "In our DFT code, a finer k-mesh moved barriers and reaction energies by under 0.01 eV on average (under 1%), and by 0.17 eV at most.", "Energies are electronic ones, extrapolated to no smearing, with no zero-point, thermal or entropy terms and no spin–orbit coupling. They hold for this slab and coverage, and the slab's size wasn't varied for this case."], "reacting_bonds": {"site_and_mechanism": "at an OH bonded to one B, with that group's own hydrogen", "bonds_to_form": ["H114–N124", "Si117–O112"], "bonds_to_break": ["O112–H114"], "bonds_free_to_break_or_stay": ["Si117–N124"]}, "outcome": "Two saddles were found on the path. The path's largest rise is from the path's end to the products apart.", "values": [{"quantity": "barrier", "definition": "The energy of saddle 1 less that of the adsorbed complex. It's the path's largest rise from a minimum to a later saddle. The path itself starts 0.03 eV above the latter, and no barrier between those two was calculated.", "eV": {"r²SCAN+rVV10": 0.23, "HSE06-D3(BJ)": 0.33, "rev-vdW-DF2": 0.18, "RPBE": 0.25, "r²SCAN+rVV10 on a finer k-mesh": 0.23}, "agreement": "The slab's 3 methods with dispersion span 0.15 eV, or 65% of r²SCAN+rVV10's value.", "zero_point_term_to_add_eV": {"r²SCAN+rVV10": 0.04}}, {"quantity": "saddle's energy from the gas", "definition": "The energy of saddle 1 less that of the reactants apart. It's negative where the saddle lies below the gas's level.", "eV": {"r²SCAN+rVV10": -0.55, "HSE06-D3(BJ)": -0.46, "rev-vdW-DF2": -0.54, "RPBE": 0.61, "r²SCAN+rVV10 on a finer k-mesh": -0.54}, "agreement": "The slab's 3 methods with dispersion agree on the sign, and span 0.09 eV, or 16% of r²SCAN+rVV10's value. RPBE, without dispersion, has the opposite sign to r²SCAN+rVV10."}, {"quantity": "reverse barrier", "definition": "The energy of saddle 1 less that of the path's end. It's the largest such rise on the way back from the path's end.", "eV": {"r²SCAN+rVV10": 0.4, "HSE06-D3(BJ)": 0.46, "rev-vdW-DF2": 0.33, "RPBE": 0.63, "r²SCAN+rVV10 on a finer k-mesh": 0.4}, "agreement": "The slab's 3 methods with dispersion span 0.13 eV, or 32% of r²SCAN+rVV10's value.", "zero_point_term_to_add_eV": {"r²SCAN+rVV10": 0.0}}, {"quantity": "largest rise", "definition": "Each method's own largest rise from one state to a later one, between the reactants and the products, among the states that it calculated. In r²SCAN+rVV10 it's from the path's end to the products apart.", "eV": {"r²SCAN+rVV10": 0.4, "HSE06-D3(BJ)": 0.39, "rev-vdW-DF2": 0.35, "RPBE": 0.61, "r²SCAN+rVV10 on a finer k-mesh": 0.4}, "agreement": "The slab's 3 methods with dispersion span 0.05 eV, or 13% of r²SCAN+rVV10's value."}, {"quantity": "adsorption energy", "definition": "The energy of the adsorbed complex less that of the reactants apart. It's negative where the gas binds, before it reacts. Only places near the reacting sites were searched.", "eV": {"r²SCAN+rVV10": -0.78, "HSE06-D3(BJ)": -0.79, "rev-vdW-DF2": -0.71, "RPBE": 0.37, "r²SCAN+rVV10 on a finer k-mesh": -0.78}, "agreement": "The slab's 3 methods with dispersion agree on the sign, and span 0.08 eV, or 10% of r²SCAN+rVV10's value. RPBE, without dispersion, has the opposite sign to r²SCAN+rVV10."}, {"quantity": "reaction energy", "definition": "The energy of the products apart less that of the reactants apart. It's negative where the step releases energy. The surface after was relaxed from this path's end, and may not be in its lowest form.", "eV": {"r²SCAN+rVV10": -0.55, "HSE06-D3(BJ)": -0.53, "rev-vdW-DF2": -0.52, "RPBE": -0.57, "r²SCAN+rVV10 on a finer k-mesh": -0.55}, "agreement": "The slab's 3 methods with dispersion agree on the sign, and span 0.03 eV, or 5% of r²SCAN+rVV10's value. RPBE, without dispersion, has the same sign as r²SCAN+rVV10."}, {"quantity": "reaction energy before anything leaves", "definition": "The energy of the path's end less that of the reactants apart.", "eV": {"r²SCAN+rVV10": -0.95, "HSE06-D3(BJ)": -0.92, "rev-vdW-DF2": -0.86, "RPBE": -0.02, "r²SCAN+rVV10 on a finer k-mesh": -0.94}, "agreement": "The slab's 3 methods with dispersion agree on the sign, and span 0.09 eV, or 9% of r²SCAN+rVV10's value."}, {"quantity": "desorption energy of what leaves", "definition": "The energy of the products apart less that of the path's end. It includes the surface's relaxation afterwards, and no barrier to it was searched for.", "eV": {"r²SCAN+rVV10": 0.4, "HSE06-D3(BJ)": 0.39, "rev-vdW-DF2": 0.35, "RPBE": -0.55, "r²SCAN+rVV10 on a finer k-mesh": 0.4}, "agreement": "The slab's 3 methods with dispersion agree on the sign, and span 0.05 eV, or 13% of r²SCAN+rVV10's value. RPBE, without dispersion, has the opposite sign to r²SCAN+rVV10."}], "notes": ["A separate search over sites and conformers found no product of this equation alone that lies more than 0.05 eV below this path's.", "No rate is given, since the barrier or the vibrations that were calculated don't support one.", "HSE06-D3(BJ)'s exact exchange is on VASP's coarser grid (PRECFOCK = Fast). "], "states": {"about": "All of these are r²SCAN+rVV10's, unless a key names another method. An atom's number is its place in the cell, and a bonded neighbour is any atom within about 1.3 times the sum of the covalent radii, which at a saddle can be a mere contact. Energies count from the surface before the step, with any arriving gas far away. An imaginary wavenumber is from DFT's curvature along a direction that the optimiser's model gave, so its size is roughly a lower limit. Stiff vibrations are the harmonic ones above 1300 cm⁻¹, of the atoms around the reacting bonds alone. A slab's gap and edges are those of the whole thin slab at its k-points, surface states and underside included, so they aren't the material's own. Where a molecule has no bound empty level, its LUMO is a state of its box. The dipole is the whole cell's, and is positive where its positive end is on top. Bader's charges are from VASP's smooth valence density, in basins that critic2 found, and in tests lay up to 0.23 e from those of our DFT code (about 6% of Si's, and 10% of H's). ", "in_order": [{"state": "the surface before the step", "is": "a minimum", "lengths_Å": {"O112–H114": 0.96}, "stiff_vibrations_per_cm": [1346, 3807], "bonded_neighbours_Å": {"O112": "H114 0.96, B111 1.37", "H114": "O112 0.96"}, "bader_charges_e": {"O112": -1.44, "H114": 0.67}, "gap_eV": {"r²SCAN+rVV10": 6.63, "HSE06-D3(BJ)": 7.7}, "band_edges_from_the_vacuum_eV": {"r²SCAN+rVV10": {"highest_filled": -8.05, "lowest_empty": -1.42}, "HSE06-D3(BJ)": {"highest_filled": -8.98, "lowest_empty": -1.28}}, "dipole_e_Å": 0.03}, {"state": "the arriving gas", "is": "a molecule of SiC₆H₁₇N", "lengths_Å": {"Si117–N124": 1.72}, "stiff_vibrations_per_cm": [1367, 1401, 2144, 2209, 2221, 2992, 3025], "bonded_neighbours_Å": {"Si117": "H119 1.48, H120 1.48, H118 1.49, N124 1.72", "N124": "C122 1.47, C125 1.47, Si117 1.72"}, "bader_charges_e": {"Si117": 2.74, "N124": -1.56}, "homo_lumo_gap_eV": {"r²SCAN+rVV10": 4.94, "HSE06-D3(BJ)": 5.33}}, {"state": "the adsorbed complex", "is": "a minimum off the path, the lowest that was found with the gas whole, which may lie at another site", "energy_eV": -0.78, "lengths_Å": {"Si117–N124": 1.75, "N124–H101": 1.85, "Si117–H101": 2.59}, "bonded_neighbours_Å": {"H101": "O97 1.00", "Si117": "H118 1.48, H119 1.48, H120 1.49, N124 1.75", "N124": "C122 1.49, C125 1.49, Si117 1.75"}, "bader_charges_e": {"H101": 0.67, "Si117": 2.7, "N124": -1.51, "sum over the atoms from the gas": 0.08}, "gap_eV": {"r²SCAN+rVV10": 4.77, "HSE06-D3(BJ)": 5.53}, "dipole_e_Å": 0.4}, {"state": "the path's start", "is": "a minimum", "energy_eV": -0.75, "lengths_Å": {"H114–N124": 1.69, "Si117–O112": 3.35, "O112–H114": 1.02, "Si117–N124": 1.75}}, {"state": "saddle 1", "is": "a saddle", "energy_eV": -0.55, "lengths_Å": {"H114–N124": 1.05, "Si117–O112": 2.59, "O112–H114": 1.79, "Si117–N124": 1.85}, "angles_deg": {"O112–H114–N124": 130, "Si117–N124–H114": 96, "H114–O112–Si117": 58, "N124–Si117–O112": 69}, "bonded_neighbours_Å": {"O112": "B111 1.32", "H114": "N124 1.05", "Si117": "H119 1.47, H120 1.47, H118 1.49, N124 1.85", "N124": "H114 1.05, C125 1.52, C122 1.53, Si117 1.85"}, "bader_charges_e": {"O112": -1.52, "H114": 0.55, "Si117": 2.69, "N124": -1.42}, "gap_eV": {"r²SCAN+rVV10": 5.68, "HSE06-D3(BJ)": 6.56}, "dipole_e_Å": 0.71}, {"state": "intermediate 1", "is": "a minimum", "energy_eV": -0.71, "lengths_Å": {"H114–N124": 1.03, "Si117–O112": 1.91, "O112–H114": 2.23, "Si117–N124": 1.93}}, {"state": "saddle 2", "is": "a saddle", "energy_eV": -0.59, "lengths_Å": {"H114–N124": 1.02, "Si117–O112": 1.78, "O112–H114": 2.21, "Si117–N124": 2.12}, "angles_deg": {"O112–H114–N124": 96, "Si117–N124–H114": 100, "H114–O112–Si117": 77, "N124–Si117–O112": 80}, "bonded_neighbours_Å": {"O112": "B111 1.34, Si117 1.78", "H114": "N124 1.02", "Si117": "H120 1.48, H118 1.50, H119 1.51, O112 1.78, N124 2.12", "N124": "H114 1.02, C125 1.50, C122 1.51, Si117 2.12"}, "bader_charges_e": {"O112": -1.61, "H114": 0.47, "Si117": 2.77, "N124": -1.24}, "gap_eV": {"r²SCAN+rVV10": 4.62, "HSE06-D3(BJ)": 5.43}, "dipole_e_Å": -0.05}, {"state": "the path's end", "is": "a minimum", "energy_eV": -0.95, "lengths_Å": {"H114–N124": 1.02, "Si117–O112": 1.69, "O112–H114": 2.69, "Si117–N124": 2.68}, "bonded_neighbours_Å": {"O112": "B111 1.36, Si117 1.69", "H114": "N124 1.02", "Si117": "H120 1.47, H118 1.47, H119 1.50, O112 1.69", "N124": "H114 1.02, C122 1.48, C125 1.48"}, "bader_charges_e": {"O112": -1.61, "H114": 0.43, "Si117": 2.76, "N124": -1.15}, "gap_eV": {"r²SCAN+rVV10": 4.02, "HSE06-D3(BJ)": 4.91}, "dipole_e_Å": -0.12}, {"state": "the surface after the step", "is": "a minimum", "lengths_Å": {"Si117–O112": 1.67}, "stiff_vibrations_per_cm": [1344, 2241, 2260, 2269], "bonded_neighbours_Å": {"O112": "B111 1.36, Si117 1.67", "Si117": "H118 1.48, H120 1.48, H119 1.48, O112 1.67"}, "bader_charges_e": {"O112": -1.61, "Si117": 2.76}, "gap_eV": {"r²SCAN+rVV10": 6.59, "HSE06-D3(BJ)": 7.66}, "band_edges_from_the_vacuum_eV": {"r²SCAN+rVV10": {"highest_filled": -8.04, "lowest_empty": -1.46}, "HSE06-D3(BJ)": {"highest_filled": -8.94, "lowest_empty": -1.28}}, "dipole_e_Å": 0.02}, {"state": "the leaving gas", "is": "a molecule of C₆H₁₅N", "lengths_Å": {"H114–N124": 1.02}, "stiff_vibrations_per_cm": [1301, 1330, 1340, 1486, 2902, 3011, 3442], "bonded_neighbours_Å": {"H114": "N124 1.02", "N124": "H114 1.02, C125 1.46, C122 1.46"}, "bader_charges_e": {"H114": 0.4, "N124": -1.15}, "homo_lumo_gap_eV": {"r²SCAN+rVV10": 5.02, "HSE06-D3(BJ)": 5.46}}]}, "structures": {"about": "Positions in Å of the reacting groups and the atoms that hold them, with the vacuum along +z. The slab is periodic in its plane, so two bonded atoms may be printed a cell apart. The minima and saddles are r²SCAN+rVV10's.", "the path's start": "B111 2.05 11.44 14.77; O112 2.12 12.64 15.38; H114 2.83 12.82 16.09; Si117 2.69 13.23 18.63; H118 3.30 13.46 19.97; H119 2.21 11.84 18.56; H120 1.55 14.15 18.45; C121 4.51 15.13 15.47; C122 3.69 14.95 16.74; C123 4.00 16.05 17.76; N124 3.77 13.56 17.28; C125 5.12 12.91 17.28; C126 6.17 13.61 18.14; C127 4.99 11.45 17.70; H128 5.58 15.07 15.65; H129 4.25 14.38 14.72; H130 4.30 16.11 15.05; H131 2.63 15.08 16.46; H132 5.05 16.07 18.05; H133 3.40 15.95 18.66; H134 3.76 17.03 17.32; H135 5.46 12.91 16.24; H136 5.81 13.74 19.16; H137 6.44 14.58 17.74; H138 7.07 13.00 18.16; H139 4.21 10.93 17.15; H140 5.93 10.94 17.51; H141 4.78 11.36 18.77", "saddle 1": "B111 1.98 11.57 14.78; O112 2.05 12.76 15.32; H114 3.67 13.24 15.92; Si117 2.50 13.32 17.81; H118 2.93 13.70 19.18; H119 2.29 11.86 17.80; H120 1.35 14.15 17.45; C121 4.91 15.58 15.28; C122 3.80 15.24 16.25; C123 3.65 16.28 17.35; N124 3.94 13.80 16.76; C125 5.32 13.33 17.19; C126 5.94 14.19 18.28; C127 5.23 11.88 17.62; H128 5.88 15.66 15.76; H129 4.97 14.86 14.46; H130 4.68 16.55 14.84; H131 2.86 15.20 15.70; H132 4.57 16.46 17.90; H133 2.86 16.02 18.07; H134 3.36 17.22 16.88; H135 5.92 13.39 16.28; H136 5.29 14.28 19.15; H137 6.21 15.19 17.93; H138 6.86 13.70 18.61; H139 4.68 11.27 16.91; H140 6.25 11.48 17.69; H141 4.76 11.78 18.61", "saddle 2": "B111 2.01 11.42 14.81; O112 2.05 12.58 15.49; H114 4.18 13.05 15.86; Si117 2.10 12.84 17.25; H118 2.71 12.70 18.61; H119 1.13 11.70 17.42; H120 1.36 14.12 17.29; C121 5.21 15.45 15.54; C122 3.94 15.00 16.26; C123 3.54 16.00 17.33; N124 4.02 13.57 16.72; C125 5.21 13.19 17.57; C126 5.28 13.91 18.91; C127 5.21 11.67 17.75; H128 6.05 15.56 16.23; H129 5.50 14.75 14.75; H130 5.03 16.42 15.08; H131 3.13 14.97 15.52; H132 4.40 16.35 17.91; H133 2.80 15.60 18.02; H134 3.10 16.88 16.84; H135 6.09 13.45 16.98; H136 4.33 13.85 19.44; H137 5.57 14.95 18.80; H138 6.04 13.42 19.52; H139 5.11 11.16 16.79; H140 6.17 11.37 18.19; H141 4.41 11.35 18.42", "the path's end": "B111 2.01 11.30 14.83; O112 1.98 12.38 15.66; H114 4.54 13.14 16.00; Si117 2.05 12.30 17.34; H118 3.15 11.49 17.88; H119 0.82 11.50 17.63; H120 1.81 13.62 17.93; C121 4.99 15.60 15.37; C122 3.93 15.04 16.31; C123 3.63 16.02 17.44; N124 4.28 13.69 16.81; C125 5.41 13.62 17.77; C126 4.94 13.57 19.21; C127 6.27 12.40 17.44; H128 5.95 15.74 15.87; H129 5.14 14.94 14.51; H130 4.67 16.58 14.99; H131 3.01 14.90 15.74; H132 4.52 16.24 18.02; H133 2.86 15.64 18.11; H134 3.28 16.96 17.00; H135 6.05 14.51 17.65; H136 4.43 12.62 19.42; H137 4.25 14.38 19.45; H138 5.79 13.65 19.89; H139 6.70 12.47 16.44; H140 7.08 12.30 18.17; H141 5.66 11.49 17.49"}, "run_times": ["search for the lowest product with the learned potential PET-MAD and D3(BJ), 4 runs (116 to 141 atoms): 471 to 1,026 s each on 16 vCPUs (AMD EPYC).", "first guesses at the step's saddles with the learned potential PET-MAD and D3(BJ), 4 runs (116 to 141 atoms): 339 to 719 s each on 16 vCPUs (AMD EPYC).", "relaxations with a learned potential, and not DFT, 5 runs (114 to 141 atoms): 27 to 71 s each on one shared H100.", "checks of the proposed structures with the learned potential PET-MAD and D3(BJ), 5 runs (116 to 141 atoms): 45 to 257 s each on 8 vCPUs (AMD EPYC, Intel Xeon).", "r²SCAN+rVV10 relaxation in VASP, with the learned potential PET-MAD choosing the steps, 25 runs (112 to 141 atoms): 230 to 1,500 s each on 32 vCPUs (AMD EPYC, Intel Xeon).", "r²SCAN+rVV10 single point in VASP, after a rough start in RPBE, 36 runs (112 to 141 atoms): 189 to 1,094 s each on 32 vCPUs (AMD EPYC, Intel Xeon).", "r²SCAN+rVV10 relaxation of a molecule in VASP, with the learned potential PET-MAD choosing the steps, 5 runs (3 to 25 atoms): 92 to 618 s each on 8 vCPUs (AMD EPYC, Intel Xeon).", "r²SCAN+rVV10 single point of a molecule in VASP, after a rough start in RPBE, 7 runs (3 to 25 atoms): 86 to 354 s each on 8 vCPUs (AMD EPYC, Intel Xeon).", "search for the step's paths with the learned potential PET-MAD and D3(BJ) (141 atoms): 5,810 s on 16 vCPUs (AMD EPYC).", "searches for saddles and their ends with a learned potential, and not DFT, 3 runs (141 atoms): 33 to 261 s each on one shared H100.", "turning groups about their bonds, with no energies: 3 s on 4 vCPUs (Intel Xeon).", "r²SCAN+rVV10 search for saddles and their ends in VASP, with the learned potential PET-MAD choosing the steps, 2 runs (141 atoms): 4,423 to 14,606 s each on 32 vCPUs (AMD EPYC).", "rev-vdW-DF2 single point of a molecule in VASP, after a rough start in RPBE, 2 runs (22 to 25 atoms): 106 to 179 s each on 8 vCPUs (AMD EPYC, Intel Xeon).", "RPBE single point of a molecule in VASP, after a rough start in RPBE, 2 runs (22 to 25 atoms): 57 to 101 s each on 8 vCPUs (AMD EPYC).", "HSE06-D3(BJ) single point of a molecule in VASP, after a rough start in RPBE, 2 runs (22 to 25 atoms): 81 to 85 s each on 8 vCPUs (AMD EPYC).", "rev-vdW-DF2 single point in VASP, after a rough start in RPBE, 6 runs (116 to 141 atoms): 174 to 293 s each on 16 vCPUs (AMD EPYC, Intel Xeon).", "RPBE single point in VASP, after a rough start in RPBE, 6 runs (116 to 141 atoms): 150 to 255 s each on 16 vCPUs (AMD EPYC).", "HSE06-D3(BJ) single point in VASP, after a rough start in RPBE, 6 runs (116 to 141 atoms): 419 to 976 s each on 32 vCPUs (AMD EPYC, Intel Xeon).", "r²SCAN+rVV10 force constants by finite differences in VASP, 6 runs (116 to 141 atoms): 2,196 to 10,329 s each on 32 vCPUs (AMD EPYC, Intel Xeon).", "r²SCAN+rVV10 force constants by finite differences in VASP, 2 runs (22 to 25 atoms): 2,352 to 5,791 s each on 8 vCPUs (AMD EPYC, Intel Xeon)."]}